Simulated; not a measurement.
{"formula": "Sc4NbZn5", "space_group": "P4/mmm", "property": "relaxed structure and formation energy", "method": {"name": "r²SCAN", "program": "dft", "known_error": "On alloys and other crystals with few anions or none in our tests, it missed measured formation enthalpies by 0.05 eV per atom and volumes by 1.5% on average. Its competing phases and elements may have used any of our builds. Put on one zero, their energies agreed within 0.13 meV per atom in nine of ten, but about one magnetic run in fifty ended in another state."}, "notes": ["A learned potential took the relaxation's first steps, and DFT finished it. No distortion of lower symmetry was looked for, except any that an order of spins or orbitals brings, so the crystal may be unstable against one.", "The hull is built from a list of measured and predicted phases of these elements, in the same method. Most of those were relaxed by a learned potential and then loosely by DFT, which in a few left the potential's cell as it was.", "In our tests the cohesive energies of 22 transition metals missed by 0.4 eV per atom on average, and a compound carries its elements' errors in proportion.", "The states at the Fermi level are averaged over about 0.1 eV.", "A label such as Sc1 counts that element's sites, in the structure's order.", "The formation energy is relative to hcp Sc (ferromagnetic in r²SCAN, unlike the real metal; the moments lower that metal by about 40 meV per Sc atom), bcc Nb and hcp Zn.", "Our list of phases has no other structure of this formula, so none was compared."], "structure": {"cell": {"a": 3.291, "c": 16.454}, "sites": [["Sc", "2g", 0, 0, 0.1932], ["Sc", "2g", 0, 0, 0.3974], ["Nb", "1a", 0, 0, 0], ["Zn", "1d", 0.5, 0.5, 0.5], ["Zn", "2h", 0.5, 0.5, 0.0939], ["Zn", "2h", 0.5, 0.5, 0.2939]], "relaxed_in": "r²SCAN", "before_relaxation": {"source": "a calculated one from the Alexandria database", "space_group": "P4/mmm", "cell": {"a": 3.33, "c": 16.377}, "sites": [["Sc", "2g", 0, 0, 0.1924], ["Sc", "2g", 0, 0, 0.3968], ["Nb", "1a", 0, 0, 0], ["Zn", "1d", 0.5, 0.5, 0.5], ["Zn", "2h", 0.5, 0.5, 0.0936], ["Zn", "2h", 0.5, 0.5, 0.2939]]}}, "values": {"formation_energy_eV_per_atom": -0.31, "energy_above_hull_meV_per_atom": 56, "cohesive_energy_eV_per_atom": 3.3, "band_gap_eV": 0.0, "states_at_fermi_level_per_eV_per_atom": 0.66, "unenhanced_sommerfeld_coefficient_mJ_per_K2_per_mol_of_atoms": 1.55, "density_g_per_cm3": 5.59, "volume_Å3_per_atom": 17.82, "magnetic_order": "none", "dimensions_of_bonding": 3, "is_polar": false, "nearest_neighbours_Å": {"Nb–Zn": 2.79, "Sc–Zn": 2.84}, "neighbours": {"Sc1": "8 Zn (4 at 2.84 and 4 at 2.86 Å), 1 Nb at 3.18 Å and 5 Sc (4 at 3.29 and 1 at 3.36 Å)", "Sc2": "8 Zn at 2.88 Å and 6 Sc (4 at 3.29, 1 at 3.36 and 1 at 3.38 Å)", "Nb": "8 Zn at 2.79 Å, 2 Sc at 3.18 Å and 4 Nb at 3.29 Å", "Zn1": "8 Sc at 2.88 Å and 4 Zn at 3.29 Å", "Zn2": "4 Nb at 2.79 Å, 4 Sc at 2.84 Å and 6 Zn (1 at 3.09 and 5 at 3.29 Å)", "Zn3": "8 Sc (4 at 2.86 and 4 at 2.88 Å) and 5 Zn at 3.29 Å"}, "lowest_mixture_of_other_formulas": [{"formula": "ScZn", "space_group": "Pm-3m", "share_of_atoms": 0.6, "formation_energy_eV_per_atom": -0.407, "structure_is_from": "the Materials Project"}, {"formula": "ScZn2", "space_group": "P6/mmm", "share_of_atoms": 0.3, "formation_energy_eV_per_atom": -0.407, "structure_is_by_analogy": true}, {"formula": "Nb", "share_of_atoms": 0.1}], "energy_above_that_mixture_meV_per_atom": 56}, "notes_on_the_results": {"notes": ["No lower state came from starting with parallel spins. The first, coarse run had moments, which died in the relaxation."]}, "run_times": {"relaxation_and_ground_state": ["The learned potential PET-MAD, first guess at the structure, which DFT may not use (10 atoms): 11 s on 4 vCPUs (AMD EPYC).", "r²SCAN single point, 5 runs (10 atoms): from 13 s (50 k-points, spin-polarised) to 22 s (256 k-points, spin-polarised, light settings) on 4 vCPUs, summing to 86 s.", "r²SCAN relaxation, 2 runs (10 atoms, 256 k-points, spin-polarised, 8 steps): 19 to 25 s each on 16 vCPUs (AMD EPYC).", "r²SCAN single point with band energies (10 atoms, 288 k-points, bands at 141 k-points): 8 s on 16 vCPUs (AMD EPYC).", "Together these used 20 vCPU-minutes."]}}